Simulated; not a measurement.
{"formula": "Pb3S2Cl2", "space_group": "C2/m", "property": "Bader charges", "method": {"name": "r²SCAN+rVV10, with Bader's analysis of the density", "program": "our DFT code", "known_error": "In our tests on over 100 crystals, our DFT code's and VASP's mean charges of an element differed by 0.01 e in the median, and by about 0.3 e at most, in perchlorates, where our DFT code's match a calculation with all the electrons."}, "notes": ["Sites are numbered by element in the order of the structure's list, and are given only where an element's atoms differ by 0.05 e or more.", "A Bader charge is not an oxidation state: in a salt it's usually smaller, and in an alloy it also counts how the atoms share the space.", "Our own script averages the atoms' charges, and gives any maximum of the density on a bond between two like atoms of a non-metal or metalloid to those atoms.", "The values leave out spin–orbit coupling.", "The remaining notes are on the crystal's structure and ground state.", "Without spin–orbit coupling, the gap in r²SCAN+rVV10 of a compound of Pb, Bi or Po can be far wider than the real one, as it is in PbTe and Bi₂Te₃.", "With spin–orbit coupling a gap in r²SCAN+rVV10 is usually too narrow, so it needn't be nearer the real one than the gap without."], "values": {"mean_charges_e": {"Pb": 1.14, "S": -1.0, "Cl": -0.71}, "charges_of_unlike_sites_e": {"Pb1": 1.24, "Pb2": 1.09}, "mean_basin_volumes_Å3": {"Pb": 27.0, "S": 33.5, "Cl": 30.5}}, "structure": {"cell": {"a": 13.223, "b": 4.172, "c": 8.412, "beta": 107.97}, "sites": [["Pb", "2a", 0, 0, 0], ["Pb", "4i", 0.2209, 0, 0.6888], ["S", "4i", 0.1486, 0, 0.3351], ["Cl", "4i", 0.3695, 0, 0.0739]], "relaxed_in": "r²SCAN+rVV10", "starting_structure": "a calculated one from the Alexandria database"}, "ground_state": {"method": "r²SCAN+rVV10", "program": "our DFT code", "energy_above_hull_meV_per_atom": 86, "magnetic_order": "none"}, "notes_on_the_results": {"notes": ["The basins leave out 5% of the cell, where the density is under 0.001 electrons per bohr³."]}, "run_times": {"this_property": ["Our DFT code, r²SCAN+rVV10 single point with Bader charges (7 atoms, 200 k-points): 19 s on 4 vCPUs (Intel Xeon)."]}}